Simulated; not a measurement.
{"material": "amorphous SiO₂/largely crystalline HfO₂ with an oxide layer of Ge", "family": "dipole layers between amorphous silica and largely crystalline hafnia", "design": {"dopant": "Ge", "codopant": null, "share": 50}, "added_cations_1e14_per_cm2": {"Ge": 7.26}, "method": "Learned potentials made this structure. NEP89 quenched the two films, and PET-MAD relaxed them, and then, with every mass set to 25 u, melted the middle of the stack at 5000 K, held it at 3200 K for 4.5 ps, cooled it to 1400 K in 9 ps and then to 100 K, and relaxed it. r²SCAN at 500 eV (PAW, Γ point, dipole correction) then relaxed it for up to 12 steps, towards 0.12 eV/Å. Atoms tagged 0 stayed where the potentials put them, and those tagged 2 moved as one body. The undoped stacks' and crystalline oxides' values were calculated beforehand in the DFT code, with the same PAW files. A threshold shift is the vacuum step of a blank, which is the same stack with a layer of HfO₂, less this stack's.", "check_against_measurements": "This method missed its check: for six elements, differences between mean shifts were 0.32 V off, where 0.25 was allowed and predicting no change gives 0.44. That supports a large change's direction, and not its size. The other quantities are unchecked. No measured shift was compared for Ge.", "limits": "There is no silicon channel, gate metal or fixed charge, and the layer was put at the interface by hand. The potentials have no explicit long-range electrostatics. PET-MAD's energies favour large dipoles more than r²SCAN's do, so it probably exaggerates differences between layers. The slab's free faces can set its gap. The melt's height is fixed by an assumed volume for each oxide, which the added thickness mostly repeats.", "note": "This is one small glass. Its step scatters from glass to glass by 0.6 to 1.2 V, depending on the layer, so only the mean of many is a prediction. A state's shares are as the DFT code divides it among the atoms, and another division would give other shares.", "zero_of_the_shifts": "The blank only adds HfO₂ to HfO₂, which should shift nothing, yet its vacuum step lies 0.26 ± 0.05 V from that of the stack with no layer, for an unknown cause. So the zero of these shifts is unsure by about that much, and those from the blank were mostly more negative than the measured ones.", "threshold_shift_of_all_cells_V": {"mean": 0.011, "standard_error": 0.078, "cells": 122, "mean_from_the_stack_with_no_layer": 0.277}, "r2SCAN": {"vacuum_step_hafnia_less_silica_eV": -1.487, "slab_gap_eV": 4.001, "highest_filled_state_shares": {"O": 0.95, "Si": 0.0, "Hf": 0.05, "Ge": 0.0}, "lowest_empty_state_shares": {"O": 0.56, "Si": 0.02, "Hf": 0.09, "Ge": 0.34}, "threshold_shift_V": 0.691, "largest_force_left_eV_per_angstrom": 0.101, "dopants": {"Ge": {"effective_coordination_number": 4.28, "oxygen_bond_angstrom": 1.783, "share_of_its_oxygens_on_Si": 0.29, "share_of_its_oxygens_on_Hf": 0.61}}, "Si_O_Si_bridges": 43, "oxygens_on_one_Si": 10, "O_O_bonds": 0}, "structure_from_the_learned_potentials": {"cell_angstrom": [10.5, 10.5, 29.0], "elements": "O Si O O Si O O O Si O O O Si Si O O Si O O Si Si Si O O O O O O O Si Si O O Si O Si Si O Si O O O O O O O Si O O Si O Si O Si O Si O O O Si O O O Si O O Si Si O O O O O O Hf O O Hf O Hf O Hf O O Hf O O O O O O Hf O O Hf Hf O O Hf O Hf O O O O O O Hf Hf Hf O Hf O Hf Hf O Hf O O O O Hf O O O Hf Hf O O Hf O O O Hf O O Hf O O O Hf O O O Ge O O Ge O O O Ge O Ge O O O Ge O Ge O Ge O O Ge O O O", "tags": "111010011110011110000000011011011100110100001000111110100110100100001011222122221211212122112121111122112111112221121122112212211222121112221221111111111111111111111111", "positions_angstrom": [[0.548, 9.795, 12.38], [0.523, 0.854, 11.858], [5.995, 6.204, 9.005], [5.727, 4.44, 7.253], [7.72, 9.136, 11.387], [9.86, 3.636, 5.854], [4.069, 10.345, 7.592], [7.515, 7.867, 10.358], [0.861, 6.972, 15.027], [6.809, 3.816, 9.578], [8.239, 8.723, 12.822], [3.89, 1.062, 5.25], [5.192, 7.603, 6.038], [5.986, 1.042, 10.937], [1.08, 5.026, 10.074], [3.271, 5.691, 8.913], [1.728, 6.163, 9.131], [2.062, 2.992, 5.602], [9.553, 6.292, 6.012], [6.739, 4.906, 8.411], [4.602, 10.347, 6.047], [10.162, 10.208, 6.48], [0.714, 2.523, 7.79], [4.682, 3.587, 5.166], [3.867, 2.398, 7.508], [10.25, 7.323, 13.917], [2.099, 1.216, 12.213], [0.279, 1.008, 5.682], [8.906, 2.311, 9.045], [8.474, 8.638, 9.269], [3.622, 2.554, 5.889], [1.736, 7.556, 10.018], [4.701, 1.604, 11.758], [8.662, 7.399, 13.64], [6.201, 0.14, 6.214], [4.479, 6.776, 8.881], [2.942, 7.569, 11.142], [0.405, 1.29, 10.302], [4.22, 1.172, 8.534], [2.822, 3.529, 11.386], [7.399, 4.626, 5.278], [4.439, 8.884, 5.34], [8.222, 4.952, 7.725], [5.248, 6.187, 5.243], [5.63, 1.1, 9.334], [1.017, 6.368, 7.719], [5.783, 4.693, 5.661], [9.318, 7.638, 8.347], [2.737, 6.106, 11.919], [1.803, 4.781, 11.52], [3.117, 1.367, 9.732], [3.197, 1.958, 11.258], [9.923, 1.602, 12.775], [8.778, 4.847, 6.178], [6.401, 10.064, 11.461], [7.301, 9.563, 6.717], [8.658, 9.953, 5.938], [0.607, 4.586, 12.585], [3.026, 8.768, 12.207], [10.303, 7.266, 7.103], [7.314, 1.918, 11.197], [10.142, 0.188, 8.034], [4.367, 7.405, 7.408], [8.03, 2.991, 10.227], [7.586, 9.566, 8.32], [0.325, 8.695, 6.449], [10.347, 1.604, 8.801], [0.586, 2.57, 6.174], [8.955, 3.97, 11.085], [6.732, 8.081, 6.315], [8.98, 9.703, 10.446], [4.282, 7.689, 10.216], [8.784, 9.464, 21.82], [5.285, 6.741, 22.019], [1.786, 8.215, 23.405], [1.543, 7.571, 19.006], [3.527, 1.819, 23.829], [0.032, 0.379, 22.299], [5.278, 4.212, 21.823], [0.032, 5.628, 22.306], [0.155, 10.057, 15.204], [5.287, 8.214, 23.41], [9.133, 7.71, 18.844], [6.377, 7.473, 17.081], [7.033, 0.377, 22.306], [3.531, 0.084, 20.18], [7.031, 1.817, 23.834], [7.184, 5.315, 20.251], [0.035, 9.51, 23.772], [1.783, 6.74, 22.017], [8.741, 5.207, 18.131], [8.775, 3.924, 19.728], [1.781, 1.491, 22.013], [5.548, 0.322, 18.078], [8.779, 2.964, 23.41], [2.201, 9.403, 19.246], [10.485, 0.024, 20.03], [6.845, 8.255, 19.744], [1.768, 1.081, 16.29], [3.954, 4.73, 16.734], [1.779, 2.963, 23.406], [7.038, 9.51, 23.782], [1.694, 5.632, 14.789], [0.226, 0.256, 17.573], [3.534, 7.071, 23.829], [6.822, 2.944, 19.309], [3.405, 5.397, 20.198], [5.25, 4.104, 19.796], [3.668, 5.588, 14.929], [3.411, 6.371, 18.327], [0.031, 1.816, 23.83], [3.533, 5.628, 22.304], [8.784, 6.741, 22.018], [7.016, 1.562, 17.807], [1.941, 3.764, 19.707], [8.782, 1.494, 22.017], [0.055, 6.331, 18.339], [3.933, 8.263, 19.122], [3.537, 9.513, 23.781], [0.036, 7.068, 23.833], [0.077, 2.807, 20.186], [8.575, 9.417, 19.684], [5.29, 9.462, 21.824], [5.283, 1.49, 22.02], [8.222, 10.142, 17.646], [8.786, 8.214, 23.407], [7.032, 5.626, 22.307], [10.414, 5.327, 20.163], [2.634, 9.784, 17.241], [3.532, 0.377, 22.303], [7.022, 4.259, 23.784], [1.789, 9.462, 21.819], [8.981, 2.214, 18.394], [5.279, 2.965, 23.409], [7.13, 0.265, 20.165], [6.172, 2.807, 16.548], [5.323, 9.692, 19.647], [8.773, 4.214, 21.826], [7.036, 7.067, 23.835], [1.779, 4.212, 21.823], [7.228, 6.62, 18.598], [0.024, 4.259, 23.78], [3.528, 4.262, 23.781], [4.323, 3.797, 14.389], [6.11, 7.743, 15.408], [8.866, 3.678, 14.075], [5.076, 9.204, 15.348], [0.026, 1.512, 18.922], [2.774, 10.405, 14.675], [0.248, 7.071, 16.486], [1.55, 2.141, 18.253], [9.433, 10.395, 16.357], [3.519, 1.885, 16.37], [9.649, 2.158, 14.438], [8.39, 6.036, 12.803], [3.464, 7.257, 16.458], [1.74, 5.092, 18.188], [3.396, 8.959, 15.839], [0.649, 2.345, 15.277], [1.935, 9.485, 13.395], [7.826, 7.644, 14.998], [4.57, 3.172, 16.007], [3.726, 2.925, 19.584], [5.251, 6.647, 14.378], [9.346, 4.578, 12.649], [8.56, 1.275, 15.583], [5.342, 5.714, 18.602], [2.033, 8.136, 14.629]]}, "structure_after_r2SCAN": {"cell_angstrom": [10.5, 10.5, 29.0], "elements": "O Si O O Si O O O Si O O O Si Si O O Si O O Si Si Si O O O O O O O Si Si O O Si O Si Si O Si O O O O O O O Si O O Si O Si O Si O Si O O O Si O O O Si O O Si Si O O O O O O Hf O O Hf O Hf O Hf O O Hf O O O O O O Hf O O Hf Hf O O Hf O Hf O O O O O O Hf Hf Hf O Hf O Hf Hf O Hf O O O O Hf O O O Hf Hf O O Hf O O O Hf O O Hf O O O Hf O O O Ge O O Ge O O O Ge O Ge O O O Ge O Ge O Ge O O Ge O O O", "tags": "111010011110011110000000011011011100110100001000111110100110100100001011222122221211212122112121111122112111112221121122112212211222121112221221111111111111111111111111", "positions_angstrom": [[0.699, 9.723, 12.208], [0.649, 0.79, 11.798], [5.995, 6.204, 9.006], [5.727, 4.44, 7.253], [7.844, 9.056, 11.421], [9.86, 3.636, 5.854], [4.069, 10.345, 7.592], [7.56, 7.83, 10.364], [1.344, 6.556, 14.797], [6.847, 3.841, 9.603], [8.518, 8.553, 12.767], [3.89, 1.062, 5.25], [5.192, 7.603, 6.038], [6.045, 0.939, 10.94], [1.137, 4.937, 10.052], [3.279, 5.686, 8.889], [1.73, 6.126, 9.13], [2.062, 2.992, 5.602], [9.553, 6.292, 6.012], [6.739, 4.906, 8.411], [4.602, 10.347, 6.047], [10.162, 10.208, 6.48], [0.714, 2.523, 7.79], [4.682, 3.587, 5.166], [3.867, 2.398, 7.508], [10.716, 7.068, 13.707], [2.156, 1.27, 12.213], [0.279, 1.008, 5.682], [8.916, 2.32, 9.048], [8.475, 8.634, 9.262], [3.622, 2.554, 5.889], [1.698, 7.498, 10.04], [4.759, 1.479, 11.771], [9.089, 7.308, 13.626], [6.201, 0.14, 6.214], [4.479, 6.776, 8.881], [2.922, 7.538, 11.146], [0.452, 1.287, 10.272], [4.22, 1.172, 8.534], [3.026, 3.512, 11.339], [7.399, 4.626, 5.278], [4.439, 8.884, 5.34], [8.222, 4.952, 7.725], [5.248, 6.187, 5.243], [5.636, 1.03, 9.345], [1.017, 6.368, 7.719], [5.783, 4.693, 5.661], [9.318, 7.638, 8.347], [2.834, 6.024, 11.82], [1.928, 4.692, 11.468], [3.139, 1.346, 9.735], [3.285, 1.916, 11.259], [10.042, 1.49, 12.764], [8.778, 4.847, 6.178], [6.532, 10.0, 11.542], [7.301, 9.563, 6.717], [8.658, 9.953, 5.938], [0.766, 4.396, 12.554], [2.95, 8.603, 12.329], [10.303, 7.266, 7.103], [7.337, 1.867, 11.175], [10.142, 0.188, 8.034], [4.367, 7.405, 7.408], [8.043, 2.972, 10.247], [7.586, 9.566, 8.32], [0.325, 8.695, 6.449], [10.347, 1.604, 8.801], [0.586, 2.57, 6.174], [8.979, 3.88, 11.175], [6.732, 8.081, 6.315], [9.018, 9.684, 10.423], [4.246, 7.715, 10.193], [9.545, 9.08, 21.62], [6.045, 6.357, 21.819], [2.546, 7.831, 23.205], [2.224, 7.241, 18.706], [4.287, 1.436, 23.629], [0.792, -0.005, 22.099], [6.038, 3.828, 21.623], [0.792, 5.244, 22.106], [0.218, 9.522, 14.685], [6.047, 7.83, 23.21], [9.84, 7.305, 18.644], [6.847, 7.225, 17.018], [7.793, -0.007, 22.106], [4.308, -0.284, 19.998], [7.791, 1.433, 23.634], [7.92, 4.969, 20.051], [0.795, 9.126, 23.572], [2.543, 6.357, 21.817], [9.439, 4.804, 17.962], [9.494, 3.534, 19.54], [2.542, 1.107, 21.813], [6.279, -0.007, 17.877], [9.539, 2.58, 23.21], [2.93, 9.029, 19.134], [11.281, -0.399, 19.717], [7.58, 7.857, 19.566], [2.531, 1.037, 16.146], [4.669, 4.606, 16.438], [2.54, 2.579, 23.206], [7.798, 9.127, 23.582], [2.373, 5.388, 14.438], [0.868, 0.032, 17.141], [4.295, 6.687, 23.629], [7.56, 2.549, 19.181], [4.149, 5.051, 19.987], [5.973, 3.705, 19.604], [4.356, 5.47, 14.632], [4.171, 6.015, 18.073], [0.792, 1.432, 23.63], [4.293, 5.244, 22.104], [9.544, 6.357, 21.818], [7.731, 1.241, 17.602], [2.644, 3.432, 19.528], [9.542, 1.11, 21.817], [0.774, 5.932, 18.142], [4.641, 7.893, 18.937], [4.297, 9.129, 23.581], [0.796, 6.684, 23.633], [0.8, 2.392, 19.989], [9.294, 9.009, 19.486], [6.05, 9.078, 21.624], [6.043, 1.106, 21.82], [8.917, 9.754, 17.502], [9.546, 7.831, 23.207], [7.792, 5.242, 22.107], [11.192, 4.917, 19.958], [3.267, 9.62, 17.166], [4.292, -0.007, 22.103], [7.783, 3.875, 23.584], [2.549, 9.078, 21.62], [9.69, 1.845, 18.216], [6.039, 2.581, 23.209], [7.866, -0.136, 19.976], [6.879, 2.632, 16.476], [6.064, 9.312, 19.418], [9.534, 3.83, 21.626], [7.797, 6.683, 23.635], [2.54, 3.828, 21.623], [7.926, 6.242, 18.379], [0.785, 3.875, 23.58], [4.288, 3.878, 23.581], [5.23, 3.751, 14.134], [6.632, 7.692, 15.371], [9.243, 3.564, 14.228], [5.502, 9.078, 15.289], [0.737, 1.125, 18.681], [2.984, 10.162, 14.626], [0.658, 6.368, 16.211], [2.274, 1.803, 18.087], [9.999, 10.074, 16.134], [4.236, 1.861, 16.0], [10.041, 2.026, 14.432], [8.63, 5.904, 12.959], [4.017, 7.014, 16.251], [2.491, 4.726, 17.977], [3.8, 8.732, 15.69], [1.129, 2.005, 15.136], [1.775, 9.269, 13.556], [8.396, 7.681, 15.054], [5.393, 3.093, 15.743], [4.424, 2.573, 19.39], [5.884, 6.64, 14.205], [9.518, 4.425, 12.71], [9.053, 1.019, 15.58], [6.085, 5.267, 18.378], [2.304, 7.926, 14.734]]}, "run_times": ["melt and quench of 2 cells with the learned potential PET-MAD, 64 runs (168 atoms): 2,081 to 5,471 s each on 4 vCPUs (AMD EPYC, Intel Xeon).", "r²SCAN relaxation, 127 runs (168 atoms): 105 to 749 s each on 16 vCPUs (AMD EPYC, Intel Xeon).", "HSE06 single point, 4 runs (168 atoms): 431 to 1,491 s each on 16 vCPUs (AMD EPYC, Intel Xeon)."]}